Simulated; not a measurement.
{"formula": "BaY4Si5O17", "space_group": "P2_1/m", "property": "point defect", "of": {"defect": "Al on Si's site", "site": ["Si", "2e", 0.0644, 0.25, 0.7807]}, "method": {"name": "HSE06 supercell at one k-point, with the atoms held where r²SCAN left them after a search in PBEsol, and corrected for its size", "program": "VASP 6.6.1, with our DFT code for the band gap and the permittivities, and pydefect 0.10.1 for the correction", "known_error": "Only two deep acceptors' levels were checked, which were 0.06 and 0.13 eV deeper than measured; it binds localised holes less deeply than our study in r²SCAN, by up to 2 eV in the widest gaps."}, "notes": ["The remaining notes are on the crystal's structure and ground state.", "The gap in r²SCAN is typically 20 to 30% too narrow, by our tests."], "caution": "Some of these results are doubtful; see the notes after them.", "structure": {"cell": {"a": 5.542, "b": 19.794, "c": 6.881, "beta": 106.65}, "sites": [["Ba", "2e", 0.2433, 0.25, 0.3107], ["Y", "4f", 0.3011, 0.0389, 0.6182], ["Y", "4f", 0.3523, 0.6584, 0.0185], ["Si", "2e", 0.0644, 0.25, 0.7807], ["Si", "4f", 0.1968, 0.0608, 0.0956], ["Si", "4f", 0.2284, 0.6358, 0.4927], ["O", "2a", 0, 0, 0], ["O", "2e", 0.3559, 0.25, 0.9186], ["O", "2e", 0.8665, 0.25, 0.9142], ["O", "4f", 0.0184, 0.1837, 0.6304], ["O", "4f", 0.0437, 0.1284, 0.1151], ["O", "4f", 0.1031, 0.5635, 0.5188], ["O", "4f", 0.3624, 0.6735, 0.703], ["O", "4f", 0.3696, 0.0732, 0.9412], ["O", "4f", 0.3741, 0.0342, 0.3131], ["O", "4f", 0.4194, 0.6295, 0.3516]], "relaxed_in": "r²SCAN", "starting_structure": "a calculated one from the Materials Project"}, "values": {"stable_charges": null, "transition_levels": null}, "ground_state": {"method": "r²SCAN", "program": "our DFT code", "energy_above_hull_meV_per_atom": 0, "magnetic_order": "none"}, "notes_on_the_results": {"notes": ["Charges from +1 to −1 were calculated, in a supercell of 162 atoms whose images lie 10.0 Å apart. There, at one mean-value k-point, away from Γ, VASP relaxed ten defect structures with PBEsol, and then, with r²SCAN, the best at each charge that the defect held. A relaxation stops, often at its first step in the second functional, once it is predicted to gain under 4 meV more in the first or 8 meV in the second, and that gain is counted. One that runs out of steps may have up to 50 meV left. The size correction (after Kumagai and Oba) uses a static permittivity of 8.8 to 10.8 by axis. Of three sites it is on the one that is lowest at a charge of −1, by 0.54 and 0.70 eV in PBEsol. Its other charges were started only there, and on another site its levels may differ.", "VASP then ran HSE06 on three of the defect's structures and on the perfect cell, with the atoms held. Those are the states that were stable in r²SCAN or might become so, and the hybrid hasn't tested any other charge. The valence-band top is the perfect cell's highest level, moved by r²SCAN's step from its k-point to the true top, and the gap of 6.6 eV is HSE06's by our DFT code.", "Its levels in HSE06 aren't settled, since not every run finished soundly.", "Counting from the valence-band top, the study from r²SCAN's energies, in the same gap, has (0/−1) at 1.38 eV. That study's energy at a charge of 0 isn't plain r²SCAN's, whose self-interaction tends to spread a carrier. The trapped hole's energy is taken from its orbital, as calculated in the same structure without that carrier.", "These further numbers aren't settled. By HSE06's own states, at 0 and −1, (0/−1) lies 0.62 eV above the valence-band top."]}, "run_times": {"this_property": ["Our DFT code, r²SCAN single point (54 atoms, 12 k-points): 11 s on 16 vCPUs (AMD EPYC).", "Our DFT code, HSE06 single point with band energies (54 atoms, 10 k-points, bands at 2 k-points): 4.4 min on 32 vCPUs (AMD EPYC).", "Our DFT code, r²SCAN single point with band energies (54 atoms, 24 k-points, bands at 4 k-points): 20 s on 16 vCPUs (AMD EPYC).", "Our DFT code, r²SCAN DFPT Γ-point phonons, permittivity and Born charges with their ground state (54 atoms, 12 k-points, further k-points of its own for the field's response): 5.2 min on 16 vCPUs (AMD EPYC).", "pydefect, finite-size charge corrections, 17 runs: 3 to 7 s each on 4 vCPUs, summing to 63 s.", "Its runs, timed or not, include those on the perfect crystal, and the semilocal search for the defect's structures."]}}